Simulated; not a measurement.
{"formula": "Pd3Pt2", "space_group": "I4/mmm", "property": "plasma frequency and Fermi velocity", "method": {"name": "r²SCAN", "program": "The DFT code and BoltzTraP2 26.3.1", "known_error": "In our tests on 28 metals, its plasma frequencies missed the measured ones by 13% in the median and were mostly too high, most of all in the magnets Fe and FeSn, at 1.7 and 2.6 times the measured."}, "notes": ["BoltzTraP2 interpolated the bands from 5928 irreducible k-points. The sums over the Fermi surface are at 300 K, without spin–orbit coupling. The plasma frequency is Drude's, unscreened. All electrons are taken to have one mean free path λ, which isn't calculated. Correlations that make electrons heavier are left out.", "These are the figures of the magnetic order that is given, and can change much with that order.", "The remaining notes are on the crystal's structure and ground state.", "The magnetic orders were compared without spin–orbit coupling, which is strong on Pt, and can change which is lowest."], "caution": "The crystal's structure or ground state is in some doubt; see the notes after the results.", "structure": {"cell": {"a": 2.766, "c": 19.708}, "sites": [["Pd", "2a", 0, 0, 0], ["Pd", "4e", 0, 0, 0.2001], ["Pt", "4e", 0, 0, 0.4]], "relaxed_in": "r²SCAN", "starting_structure": "a calculated one from the Alexandria database"}, "values": {"plasma_frequency_eV": 6.79, "rms_fermi_velocity_1e5_m_per_s": 4.28, "resistivity_times_mean_free_path_1e-16_ohm_m2": 5.73, "lowest_plasma_frequency_eV": 6.33, "highest_plasma_frequency_eV": 7.01, "resistivity_times_mean_free_path_along_best_axis_1e-16_ohm_m2": 5.35, "resistivity_times_mean_free_path_along_worst_axis_1e-16_ohm_m2": 6.66, "spin_polarisation_of_current_percent": -5}, "ground_state": {"method": "r²SCAN", "program": "dft", "energy_above_hull_meV_per_atom": 12, "magnetic_order": "ferromagnetic"}, "notes_on_the_results": {"notes": ["The plasma frequency is 7.01 eV in the ab plane and 6.33 along c, with a root mean square of 6.79.", "The resistivity times λ is 5.35 × 10⁻¹⁶ Ω m² in the ab plane and 6.66 along c, with a harmonic mean of 5.73.", "The mean plasma frequency is 4.69 eV for the majority spin and 4.92 eV for the minority spin, which add in squares. In these sums the two spins have 0.41 and 1.04 states per eV and atom, with root-mean-square velocities of 5.56 and 3.66 × 10⁵ m/s. With one relaxation time, the current's spin polarisation is 5%, in favour of the minority spin.", "The remaining notes are on the crystal's structure and ground state.", "DFT often gives a metal weak moments that the real one lacks, so this one's may not be real.", "Spin–orbit coupling takes the ground state's largest spin moment from 0.44 to 0.26 μB."]}, "run_times": {"this_property": ["r²SCAN single point with band energies (5 atoms, 1,323 k-points, bands at 119 k-points, spin-polarised): 26 s on 4 vCPUs (AMD EPYC).", "r²SCAN single point with band energies, 18 runs (5 atoms, 1,323 k-points, spin-polarised): from 9 s (bands at 320 k-points) to 24 s (bands at 658 k-points) on 16 vCPUs (AMD EPYC), summing to 5.4 min.", "BoltzTraP2, band interpolation and Boltzmann transport, 4 runs (5 atoms): from 50 s (25 bands, 641 irreducible k-points) to 1.7 min (25 bands, 1,872 irreducible k-points) on 4 vCPUs (AMD EPYC), summing to 4.6 min.", "BoltzTraP2, band interpolation and Boltzmann transport (5 atoms, 25 bands, 5,928 irreducible k-points): 3.2 min on 32 vCPUs (Intel Xeon).", "Together these used 3.5 vCPU-hours."]}}